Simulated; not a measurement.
{"formula": "MnO", "space_group": "Fm-3m", "property": "band gap and magnetic moments under pressure", "method": {"name": "r²SCAN+U (U = 1.7 eV on Mn), from cells of slightly less and more volume with the shape and atoms relaxed, at 0 K", "program": "dft", "known_error": "In our tests of r²SCAN on nine mostly stiff crystals without moments, the gap's dE/d ln V was on average 1.0 eV from the measured one and its dE/dP 7 meV per GPa, though a soft crystal's error per GPa can be many times that, and those tests say nothing of a magnet's slopes."}, "notes": ["The remaining notes are on the crystal's structure and ground state.", "In our tests on oxides of divalent Mn or Ni, the gap in r²SCAN with a U was mostly too narrow, by up to 1.8 eV.", "r²SCAN+U can choose the wrong magnetic order, or give one to a crystal that really has none."], "caution": "The crystal's structure or ground state is in some doubt; see the notes after the results.", "structure": {"cell": {"a": 4.442}, "sites": [["Mn", "4a", 0, 0, 0], ["O", "4b", 0.5, 0.5, 0.5]], "relaxed_in": "r²SCAN+U (U = 1.7 eV on Mn)", "starting_structure": "a measured one from the Crystallography Open Database"}, "values": {"gap_slope_with_pressure_meV_per_GPa": 21.6, "gap_slope_with_log_volume_eV": -3.47, "least_direct_gap_slope_with_log_volume_eV": -4.53, "log_moment_slope_with_log_volume": 0.13, "hydrostatic_bulk_modulus_GPa": 160}, "measured": ["The measured bulk modulus is 154 GPa (quoted by Eckhoff et al., arXiv:2001.10975, 2020).", "Crystals usually soften as they warm, so a modulus that is measured at room temperature tends to lie below the true one at 0 K.", "Measured: bulk modulus 154 GPa (polycrystal, 298 K).", "Measured: bulk modulus 146.7 GPa (300 K, isothermal, from adiabatic modulus).", "Measured: bulk modulus 149 GPa (300 K, adiabatic)."], "ground_state": {"method": "r²SCAN+U", "program": "dft", "energy_above_hull_meV_per_atom": 0, "band_gap_eV": 2.09, "magnetic_order": "antiferromagnetic"}, "notes_on_the_results": {"notes": ["With 2% less and more volume (steps of 0.02 in ln V), and the shape and atoms relaxed, in the same magnetic order, the pressure changes by +3.34 and −3.07 GPa, which is a bulk modulus of 160 GPa.", "The r²SCAN+U gap changes by +70 meV when squeezed and by −68 meV when stretched, so dE/d ln V is −3.47 eV and dE/dP is 21.6 meV per GPa.", "The least direct gap changes by +92 meV when squeezed and by −89 meV when stretched, so its dE/d ln V is −4.53 eV and its dE/dP is 28.2 meV per GPa.", "The integral of the spin density's size, which is 2.36 μB per atom, changes by −0.26% when squeezed and by +0.26% when stretched, so d ln m/d ln V is 0.13.", "The remaining notes are on the crystal's structure and ground state.", "The lowest calculated mixture of competing phases rests on the fitted energy of Mn, with which that metal's compounds are usually off by 0.1 eV for each of its atoms, and seldom by over 0.3. Alloys and other metal-rich compounds of Mn are left out in r²SCAN+U, and one of them might lower the mixture.", "In its magnetic order, a distortion strains the crystal by up to 1.4%, which is averaged out in the structure that is given."]}, "run_times": {"this_property": ["r²SCAN+U relaxation in a fixed cell, 5 runs (4 atoms, 864 k-points, spin-polarised, 1 step): 6 to 7 s each on 4 vCPUs (AMD EPYC), summing to 34 s.", "r²SCAN+U single point with band energies, 3 runs (4 atoms, 864 k-points, bands at 68 k-points, spin-polarised): 6 s each on 4 vCPUs (AMD EPYC), summing to 18 s.", "Together these used 3.5 vCPU-minutes."]}}